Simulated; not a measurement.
{"material": "a (001) superlattice of perovskite BaTiO₃ and BaZrO₃, with 3 and 1 planes of cations in turn, stress-free", "wanted": "its permittivity, soft modes and gap, as a capacitor's dielectric", "series": ["a (001) superlattice of perovskite BaTiO₃ and BaZrO₃, stress-free: the number of planes of each changes", "a (001) superlattice of perovskite BaTiO₃ and another oxide, with 3 and 1 planes of cations in turn, stress-free: that oxide changes", "a (hkl) superlattice of perovskite BaTiO₃ and BaZrO₃, with 3 and 1 planes of cations in turn, stress-free: the layers' plane changes"], "method": "Plane-wave PAW DFT in VASP 6.6.1 (a patched build, r10), at 0 K and without spin, in a neutral periodic cell, Ba₈Ti₆Zr₂O₂₄. It has a cutoff of 600 eV, mostly the GW potentials, a correction for Pulay stress, and 8 k-points, moved a quarter of a step off Γ. The learned potential PET-MAD searched for distortions from 34 shaken starts, and PBEsol relaxed its lowest 3 minima and went on from the lowest. Each functional relaxed the atoms and the lattice itself, and went on downhill wherever a vibration at Γ was unstable, alone or with a strain, whose stiffness was taken from the learned potential. So only distortions with this cell's period were tried. Force constants are by central differences: along all 117 directions in PBEsol, and along the soft and polar ones (19 in r²SCAN+rVV10 and 18 in the LDA) in the others, with PBEsol's between the rest. Optical permittivities and Born charges are by perturbation theory, which VASP doesn't have for meta-GGAs. So each permittivity that is labelled r²SCAN+rVV10 has that functional's structure and forces, but PBEsol's optical part and Born charges on that structure. For fields of 1 MV/cm, the atoms are relaxed at fixed strain under the field's forces on their zero-field Born charges, with the symmetry that the field leaves. Gaps are on a finer mesh through Γ. A hybrid's is for the r²SCAN+rVV10 structure, as PBEsol's gap there plus the hybrid's change from it on a coarse mesh. The dielectric-dependent hybrid is PBE0 with its share of exact exchange set to 1 over PBEsol's mean optical permittivity there.", "definitions": "Permittivities are relative and at fixed strain, for one domain with classical ions at 0 K, and have no part from moving walls, hopping defects or carriers. a, b and c are the conventional axes of the ideal perovskite structure, as this cell deforms them. Where it shears them, values along a, b and c are along the three perpendicular directions that lie nearest to them. A mean is a third of the trace. A numerical range is for every force constant being 0.1 eV/Å² stiffer or softer, and a permittivity is given as over a value where a direction that carries a dipole is too flat to resolve. The permittivity between two fields is the change in electric displacement over the change in field, each applied to the relaxed cell. An axis's soft mode is the lowest transverse vibration that gives at least a tenth of the ions' permittivity along it, or else the one that gives most. Where several give about a tenth, a slight change in the forces can change which that is. A negative frequency is an imaginary one. A polar distortion is one that allows a polarisation which the ions on their ideal sites wouldn't, and may be only a dopant's off-centring. Shifts are from the nearest ideal sites, less the anions' mean shift. Their polarisation has no part from the electrons, and includes that of the atoms that move around a dopant or vacancy, which isn't ferroelectricity. Space groups hold within 0.012 Å, and coordinations are Hoppe's effective ones. A cell's framework is the bonds of the cations on Ti's sites, up to 1.3 times each one's mean length. The cell counts as its phase while it keeps most of the ideal framework's bonds, gains few others, and keeps roughly its shape, so it may be tilted, distorted, or rebuilt around a dopant.", "known_errors": ["Against measurements, where the first method is judged by marks that were set beforehand. In these checks alone, a cell with any polar distortion counts as having a 1/ε of 0, since none of the measured crystals is ferroelectric.", "1/ε of titanates and KTaO₃ at room temperature, in r²SCAN+rVV10, PBEsol and the LDA: 5 values are off by a mean 46%, 61% and 32%, or with signs −43%, −61% and −12% (mark 20%). That misses. Scored again afterwards, with each polar cell's own permittivity: 5 values are off by a mean 36%, 42% and 32%, or with signs −33%, −41% and −12%.", "1/ε of rutile, titanates and BaZrO₃ under 50 K, in r²SCAN+rVV10, PBEsol and the LDA: 6 values are off by a mean 32%, 49% and 31%, or with signs −27%, −49% and −2.7% (mark 20%). That misses.", "1/ε between undoped oxides or their axes, in r²SCAN+rVV10, PBEsol and the LDA: 20 changes are off by 23%, 24% and 26% of their mean size (mark 50%); the sign is right in 20, 20 and 20 of 20 (mark 80%). That passes. Scored again afterwards, with each polar cell's own permittivity: 20 changes are off by 24%, 26% and 26% of their mean size; the sign is right in 20, 19 and 20 of 20.", "Whether a crystal, alloy or strained film is ferroelectric when cold, in r²SCAN+rVV10, PBEsol and the LDA: it's right in 17, 15 and 17 of 19 (mark 80%). That passes.", "SrTiO₃'s permittivity between ±1 MV/cm at room temperature, from a fit that is probably extrapolated, and which of two directions in rutile a field lowers more, in r²SCAN+rVV10, PBEsol and the LDA: 1 value is off by 39%, 54% and 17%, or with signs 39%, 54% and 17% (mark 30%); the sign is right in 1, 1 and 1 of 1 (mark 100%). That misses.", "Undoped oxides' soft modes at room temperature, in r²SCAN+rVV10, PBEsol and the LDA: 11 values are off by a mean 17%, 27% and 15%, or with signs −14%, −27% and −9% (mark 15%). That misses.", "Undoped oxides' lattice constants at room temperature, in r²SCAN+rVV10, PBEsol and the LDA: 12 values are off by a mean 0.2%, 0.3% and 1.2%, or with signs −0.2%, −0.3% and −1.2% (mark 0.5%). That passes.", "Undoped oxides' optical permittivity, which for the first method is PBEsol's on its structure, in r²SCAN+rVV10, PBEsol and the LDA: 7 values are off by a mean 15%, 16% and 15%, or with signs 15%, 16% and 15% (mark 10%). That misses.", "Undoped oxides' gaps, mostly optical ones, in HSE06, the dielectric-dependent hybrid, r²SCAN+rVV10, PBEsol and the LDA: 18 values are off by a mean 8%, 6%, 29%, 42% and 40%, or with signs −2.6%, 3.0%, −29%, −42% and −40% (mark 10%); 11 changes are off by 38%, 20%, 38%, 48% and 43% of their mean size (mark 50%); the sign is right in 10, 11, 10, 9 and 10 of 11 (mark 80%). That passes.", "No superlattice has a check against measurements.", "A ferroelectric cell's permittivity is that of one frozen domain. So a dopant or strain that makes it more polar can lower it here, and yet raise it at room temperature, by bringing the Curie point nearer. No such permittivity has a check against measurements.", "A finer k-mesh moved a soft mode's force constant by up to 0.1 eV/Å² in rutile, anatase and SrTiO₃, which is about 3% of a permittivity of 100, and 30% of one of 1,000. Equivalent axes can differ by as much. Four cases were repeated whole on finer meshes, which moved their gaps by under 1%.", "In the first 63 repeats in Quantum ESPRESSO, with other potentials, PBEsol's 1/ε differed by a median 3%. Soft crystals differed more: KTaO₃'s permittivity was about 330 here and 2,500 there, and BaO's 109 and 75.", "The learned potential slightly favours polar forms. Of the first 135 cells that were searched again from another seed, two ended lower, by 1 and 4 meV per formula unit. "], "doubts": ["Some of these results are doubtful; see the notes after them."], "static_permittivity_normal_to_the_layers": {"r²SCAN+rVV10": 85.3, "PBEsol": 103, "LDA": 97.2}, "static_permittivity_along_a_b_c": {"r²SCAN+rVV10": [27.7, 27.7, 85.3], "PBEsol": [31.2, 31.2, 103], "LDA": [35.3, 35.3, 97.2]}, "mean_static_permittivity": {"r²SCAN+rVV10": 46.9, "PBEsol": 55.0, "LDA": 55.9}, "principal_static_permittivities": {"r²SCAN+rVV10": [23.2, 32.1, 85.3], "PBEsol": [26.2, 36.2, 103], "LDA": [29.1, 41.5, 97.2]}, "optical_permittivity_along_a_b_c": {"PBEsol on the r²SCAN+rVV10 structure": [5.31, 5.31, 5.71], "PBEsol": [5.37, 5.37, 5.77], "LDA": [5.54, 5.54, 5.9]}, "normal to the layers": {"static_permittivity's_numerical_range": {"r²SCAN+rVV10": [82.2, 88.6], "PBEsol": [98.2, 107], "LDA": [93.5, 101]}, "permittivity_between_fields_of_±1_MV_per_cm": {"r²SCAN+rVV10": 81.0, "PBEsol": 91.9, "LDA": 90.3}, "polarisation_gained_in_each_field_uC_per_cm2": {"r²SCAN+rVV10": [7.08, 7.08], "PBEsol": [8.05, 8.05], "LDA": [7.9, 7.9]}, "energy_stored_in_each_field_J_per_cm3": {"r²SCAN+rVV10": [3.44, 3.44], "PBEsol": [3.84, 3.84], "LDA": [3.82, 3.82]}}, "soft_mode_along_a_b_c_per_cm": {"r²SCAN+rVV10": [163, 163, 149], "PBEsol": [154, 154, 140], "LDA": [163, 163, 144]}, "its_share_of_the_ions'_permittivity": {"r²SCAN+rVV10": [0.14, 0.14, 0.71], "PBEsol": [0.14, 0.14, 0.85], "LDA": [0.17, 0.17, 0.6]}, "the_cell's_lowest_and_highest_optical_vibration_per_cm": {"PBEsol": [71, 823]}, "gap_eV": {"r²SCAN+rVV10": 2.93, "PBEsol": 2.49, "LDA": 2.38, "HSE06": 4.05, "dielectric-dependent hybrid": 4.19}, "dielectric-dependent_hybrid's_share_of_exact_exchange": 0.184, "space_group": {"r²SCAN+rVV10": "Pmc2_1, with a polar distortion", "PBEsol": "Pmc2_1, with a polar distortion", "LDA": "Pmc2_1, with a polar distortion"}, "a_b_c_A": {"r²SCAN+rVV10": [4.105, 4.105, 3.993], "PBEsol": [4.081, 4.081, 3.989], "LDA": [4.027, 4.027, 3.971]}, "angles_deg": {"r²SCAN+rVV10": [90.0, 90.0, 89.6], "PBEsol": [90.0, 90.0, 89.7], "LDA": [90.0, 90.0, 89.8]}, "volume_per_formula_unit_A3": {"r²SCAN+rVV10": 67.3, "PBEsol": 66.44, "LDA": 64.38}, "mean_polar_shift_of_Ti_along_a_b_c_A": {"r²SCAN+rVV10": [-0.162, -0.162, 0.0], "PBEsol": [-0.154, -0.154, 0.0], "LDA": [-0.128, -0.128, 0.0]}, "polarisation_of_the_ions'_shifts_by_formal_charges_uC_per_cm2": {"r²SCAN+rVV10": 23.2, "PBEsol": 22.7, "LDA": 19.2}, "mean_angle_at_the_anions_that_join_octahedra_deg": {"r²SCAN+rVV10": 171.6, "PBEsol": 170.4, "LDA": 170.9}, "what_explains_them_in_r²SCAN+rVV10": {"by_element": {"Ba": {"mean_bond_A": 2.867, "shortest_bond_A": 2.769, "coordination": 11.7, "largest_shift_A": 0.15, "mean_PBEsol_born_charge_along_a_b_c_e": [2.81, 2.81, 2.73]}, "Ti": {"mean_bond_A": 1.926, "shortest_bond_A": 1.844, "coordination": 4.6, "largest_shift_A": 0.24, "mean_PBEsol_born_charge_along_a_b_c_e": [5.37, 5.37, 6.36]}, "Zr": {"mean_bond_A": 2.077, "shortest_bond_A": 2.048, "coordination": 5.9, "largest_shift_A": 0.06, "mean_PBEsol_born_charge_along_a_b_c_e": [6.3, 6.3, 6.87]}, "O": {"largest_shift_A": 0.15, "mean_PBEsol_born_charge_along_a_b_c_e": [-2.8, -2.8, -3.07]}}, "framework's_bonds": {"ideal": 48, "lost": 0, "new": 0}, "valence_edge": {"over_the_mean_potential_at_the_oxygen_cores_eV": 122.01, "elements'_shares": {"O": 0.99}}, "conduction_edge": {"over_the_mean_potential_at_the_oxygen_cores_eV": 124.94, "elements'_shares": {"Ti": 0.84, "O": 0.08, "Zr": 0.07}}}, "changes": {"from": "perovskite BaTiO₃, stress-free", "1000 over the mean static permittivity": {"r²SCAN+rVV10": 0.8, "PBEsol": 0.3, "LDA": 6.7, "methods_agree_on_the_sign": "too close to tell"}, "the gap, in eV": {"r²SCAN+rVV10": 0.18, "PBEsol": 0.17, "LDA": 0.25, "HSE06": 0.18, "dielectric-dependent hybrid": 0.31, "methods_agree_on_the_sign": "yes"}}, "r²SCAN+rVV10_structure": {"cell_A": [[4.118, 4.118, 0.0], [4.092, -4.092, 0.0], [0.0, 0.0, -15.972]], "fractional_positions": {"Ba": "0.9879 0.0000 0.7474; 0.9879 0.0000 0.5026; 0.9936 0.9998 0.2572; 0.9936 0.9998 0.9928; 0.4879 0.5000 0.7474; 0.4879 0.5000 0.5026; 0.4936 0.5002 0.2572; 0.4936 0.5002 0.9928", "Ti": "0.9712 0.5000 0.8700; 0.9708 0.5000 0.6250; 0.9712 0.5000 0.3800; 0.4712 0.0000 0.8700; 0.4708 0.0000 0.6250; 0.4712 0.0000 0.3800", "Zr": "0.0000 0.4999 0.1250; 0.5000 0.0001 0.1250", "O": "0.0125 0.5000 0.7473; 0.0125 0.5000 0.5027; 0.0094 0.4999 0.2585; 0.0094 0.4999 0.9915; 0.2621 0.2402 0.8703; 0.5125 0.0000 0.7473; 0.2630 0.2404 0.6250; 0.5125 0.0000 0.5027; 0.2621 0.2402 0.3797; 0.5094 0.0001 0.2585; 0.2644 0.2629 0.1250; 0.5094 0.0001 0.9915; 0.2636 0.7585 0.8704; 0.2628 0.7598 0.6250; 0.2636 0.7585 0.3796; 0.2384 0.7634 0.1250; 0.7621 0.2598 0.8703; 0.7636 0.7415 0.8704; 0.7630 0.2596 0.6250; 0.7628 0.7402 0.6250; 0.7621 0.2598 0.3797; 0.7636 0.7415 0.3796; 0.7644 0.2371 0.1250; 0.7384 0.7366 0.1250"}}, "notes_on_the_results": {"doubts": ["In r²SCAN+rVV10, PBEsol and the LDA the cell is polar, so its permittivity may be a frozen ferroelectric's, and far from that at room temperature."]}, "run_times": ["a search with the learned potential PET-MAD, 3 runs (20 to 40 atoms): 70 to 194 s each on 16 vCPUs (AMD EPYC, Intel Xeon).", "PBEsol relaxation in VASP, 4 runs (40 atoms): 524 to 1,139 s each on 32 vCPUs (AMD EPYC).", "PBEsol forces on displaced atoms in VASP, 4 runs (40 atoms): 1,252 to 2,078 s each on 32 vCPUs (AMD EPYC, Intel Xeon).", "r²SCAN+rVV10 relaxation in VASP, 2 runs (40 atoms): 1,762 to 2,209 s each on 32 vCPUs (Intel Xeon).", "PBEsol permittivity and Born charges by perturbation theory in VASP, 2 runs (40 atoms): 2,005 to 3,387 s each on 32 vCPUs (AMD EPYC).", "r²SCAN+rVV10 forces on displaced atoms in VASP, 4 runs (40 atoms): 1,156 to 2,465 s each on 32 vCPUs (AMD EPYC, Intel Xeon).", "r²SCAN+rVV10 relaxation under constant forces in VASP, 4 runs (40 atoms): 618 to 2,948 s each on 32 vCPUs (AMD EPYC).", "r²SCAN+rVV10 levels on a fine mesh in VASP (40 atoms): 421 s on 32 vCPUs (Intel Xeon).", "PBEsol relaxation under constant forces in VASP (40 atoms): 542 s on 32 vCPUs (AMD EPYC).", "PBEsol levels on a fine mesh in VASP, 2 runs (40 atoms): 461 to 485 s each on 32 vCPUs (AMD EPYC).", "LDA relaxation in VASP (40 atoms): 533 s on 32 vCPUs (AMD EPYC).", "LDA forces on displaced atoms in VASP (40 atoms): 1,701 s on 32 vCPUs (AMD EPYC).", "LDA permittivity and Born charges by perturbation theory in VASP (40 atoms): 2,245 s on 32 vCPUs (AMD EPYC).", "LDA relaxation under constant forces in VASP (40 atoms): 401 s on 32 vCPUs (AMD EPYC).", "LDA levels on a fine mesh in VASP (40 atoms): 332 s on 32 vCPUs (AMD EPYC).", "HSE06 single point in VASP, 3 runs (20 to 40 atoms): 317 to 2,281 s each on 32 vCPUs (AMD EPYC, Intel Xeon).", "dielectric-dependent hybrid single point in VASP (40 atoms): 1,999 s on 32 vCPUs (AMD EPYC).", "PBEsol relaxation in VASP, 8 runs (20 atoms): 161 to 1,376 s each on 16 vCPUs (AMD EPYC, Intel Xeon).", "PBEsol forces on displaced atoms in VASP, 3 runs (20 atoms): 767 to 1,087 s each on 16 vCPUs (AMD EPYC).", "r²SCAN+rVV10 relaxation in VASP, 3 runs (20 atoms): 628 to 1,271 s each on 16 vCPUs (AMD EPYC, Intel Xeon).", "PBEsol permittivity and Born charges by perturbation theory in VASP, 2 runs (20 atoms): 784 to 1,120 s each on 16 vCPUs (AMD EPYC, Intel Xeon).", "r²SCAN+rVV10 forces on displaced atoms in VASP, 4 runs (20 atoms): 716 to 1,099 s each on 16 vCPUs (AMD EPYC).", "LDA relaxation in VASP, 2 runs (20 atoms): 174 to 296 s each on 16 vCPUs (AMD EPYC, Intel Xeon).", "LDA forces on displaced atoms in VASP, 2 runs (20 atoms): 508 to 547 s each on 16 vCPUs (AMD EPYC).", "PBEsol levels on a fine mesh in VASP, 2 runs (20 atoms): 147 to 291 s each on 16 vCPUs (AMD EPYC, Intel Xeon)."]}